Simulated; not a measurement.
{"film": "amorphous InGaZnO₄", "guest": "Mg", "charge": "+2", "method": "Plane-wave PAW DFT in our DFT code, at Γ, in fixed periodic cells with one added atom of the guest. Many starts were proposed by a learned potential, and r²SCAN found every structure here, with a cutoff of 330 eV, coarse grids and a held total spin. Energies are single points at those structures, with a free spin and the program's search for lower electronic states, in r²SCAN, r²SCAN+rVV10 and PBEsol at 570 eV, and in HSE06 and DD-PBE0 at 510 eV. (The cutoffs are smooth, and the program's warnings quote their upper ends, 10% higher.) Another method may prefer another site, spin or path than r²SCAN's. DD-PBE0 is PBE0 with 1/ε∞ of exact exchange, here 0.25. A full shell with a wide gap was tested for a magnetic state only in r²SCAN. There is no spin–orbit coupling, and no thermal or zero-point term. A cell's highest filled and lowest empty Kohn–Sham levels are given where they lie at the guest, shifted for its images, which can put them outside the gap.", "cells": "The film is modelled by 6 periodic cells, with no surface, which were chosen from 8 for a low energy and a wide gap. First the learned potential PET-MAD-S 1.6 quenched them from the melt at a median rate of about 60 K/ps, with springs to keep hot anions from pairing. r²SCAN, in an earlier build of our DFT code, then aged each by keeping whichever of over 100 local disturbances lowered it, and r²SCAN+rVV10 relaxed it to zero stress. This record uses 3 of them.", "check_against_measurements": "This film and charge haven't been checked. In the method's main check, which it missed, singly charged ions' barriers in SiO₂ and As₂Se₃ were about a quarter too low. Six looser comparisons were from 56% too low to 31% too high, and four disputed or doubtful measurements were missed by factors of 2 to 9.", "known_errors": "Cells' barriers scatter by a median 21% of their mean. A missed chain leaves a barrier too high, and a missed site too low. Searched twice as hard from another seed, 11 barriers under 2.8 eV moved by a mean of 7% (37% at worst). Higher ones are usually too high: 11 moved by a mean of 12% (39% at worst), mostly downwards. The RPA, at r²SCAN's structures, differed from 113 full shells' barriers by a mean of 4%, and VASP's r²SCAN from 14 barriers by 1%. In cells four times as large, 9 barriers at charge +1 moved by a mean of 1.4%, and 3 other saddles weren't found again. Real films have rarer and deeper traps, and other defects, than a few small cells do.", "film_alone": {"atoms_in_a_cell": {"Ga": 15, "In": 15, "O": 60, "Zn": 15}, "density_g_per_cm3": 6.12, "r²SCAN_permittivity_at_Γ_as_a_median_of_three_cells": {"static": 12.6, "optical": 3.97}, "gap_at_Γ_eV": {"r²SCAN": 1.51, "r²SCAN+rVV10": 1.47, "PBEsol": 0.96, "HSE06": 2.66, "DD-PBE0": 3.38}}, "definitions": "A cell's barrier is the highest top on the lowest chain of hops found that takes the guest from its lowest site to a site at least 10 Å away, and counts from the lowest site. The search, in r²SCAN, pulled the guest from the low sites in many directions, ran elastic bands between some of them, converged the saddles that mattered, and relaxed to both sides of each. The other methods were run only at the first site and r²SCAN's one or two highest tops, so they can miss their own highest. It's that atom's own barrier, with no field and no other defect. The charge is the whole cell's, and the barrier has no correction for its images. The film's strain energy is that of its atoms as they stand, with the guest taken away, over the untouched film. Its lasting change compares the last site with the first, each emptied and relaxed. Two of the film's atoms count as bonded up to 0.33 Å over their covalent radii's sum, unless both are Si, Ge, B or P and they share two or more N, O or C neighbours. A bond is listed as broken or made only if their distance also changes by over 0.5 Å, and a metal's contacts with metals, Si or Ge aren't listed.", "this_charge's_mean_energy_over_the_stablest_at_mid-gap_eV": {"r²SCAN": 0.0, "HSE06": 0.0}, "methods_spread_percent_of_r²SCAN's": 8, "methods_agree_on_the_cells'_order": false, "rates": {"about": "log₁₀ of the rate a second of such a move, from each method's mean barrier, with an assumed prefactor of 10¹³ a second, no field, and the film and the charge unchanged. An error of 0.2 eV is 1.5 powers of ten at 400 °C.", "100 °C": {"r²SCAN": -17.0, "r²SCAN+rVV10": -17.0, "PBEsol": -14.8, "HSE06": -17.1, "DD-PBE0": -17.3, "r²SCAN's_slowest_and_fastest_cells": [-18.1, -15.4]}, "400 °C": {"r²SCAN": -3.6, "r²SCAN+rVV10": -3.6, "PBEsol": -2.4, "HSE06": -3.7, "DD-PBE0": -3.8, "r²SCAN's_slowest_and_fastest_cells": [-4.3, -2.8]}}, "by_cell": {"cell 1": {"search": "8 paths that a learned potential proposed, 326 pulls and 11 bands met 155 sites and 46 converged saddles, in 10,819 force calls, of which the last 3,876 gained little or nothing.", "r²SCAN": {"first_site": {"film's_bonds_changed": {"broken": {"Ga–O": 1, "Zn–O": 1}, "made": {"Ga–O": 1}}, "neighbours_Å": "O 2.00, O 2.04, O 2.06, O 2.08, O 2.10", "guest's_Bader_charge_e": 1.75, "cell's_moment_μB": 0, "film's_strain_energy_eV": 2.75, "atoms_within_3.6_Å_of_the_guest_xyz": "O -1.11 1.61 0.37; O 1.21 -1.65 0.06; O 1.22 0.29 -1.63; O 0.96 0.70 1.71; O -1.77 -0.80 -0.78; Ga -0.67 1.51 2.27; Zn 1.80 -1.03 1.91; Ga 0.32 -0.78 -2.82; O -1.33 -1.66 2.06; Ga -2.38 -1.95 0.55; In -3.01 0.99 -0.35; Ga 0.29 -3.16 -0.62; In 2.97 -1.11 -1.10; In 1.45 2.32 -2.20; O 0.27 -2.59 -2.44"}, "highest_top": {"distance_from_the_lowest_site_Å": 2.4, "film's_bonds_changed_since_then": {"broken": {"Ga–O": 1, "Zn–O": 1}, "made": {"Ga–O": 1, "Zn–O": 2}}, "guest's_Bader_charge_e": 1.75, "cell's_moment_μB": 0, "film's_strain_energy_eV": 3.91, "atoms_within_3.6_Å_of_the_guest_xyz": "O -1.66 -0.77 0.44; O 0.01 1.27 -1.50; O 2.05 0.43 -0.25; O -0.24 0.84 2.00; O 0.76 -1.50 1.58; Ga -0.96 -1.13 2.21; In 1.83 0.43 1.92; O 0.89 -2.02 -1.72; In 1.14 -0.17 -2.58; Zn -1.74 2.01 -1.43; O -2.09 2.27 0.44; In 1.98 2.49 -0.96; O -2.87 0.45 -1.92"}, "hops": [{"top_eV": 2.1, "next_site_eV": 0.56, "neighbours_there_Å": "O 1.95, O 2.03, O 2.08, O 2.20, O 2.25, O 2.35", "guest_moves_Å": 5.4, "film's_largest_move_Å": 1.1, "lesser_sites_passed": 6}, {"top_eV": 1.51, "neighbours_at_the_top_Å": "O 1.89, O 1.91, O 1.94, O 2.65", "next_site_eV": 1.07, "neighbours_there_Å": "O 1.90, O 1.96, O 1.97, O 2.02", "guest_moves_Å": 2.3, "film's_largest_move_Å": 2.0, "lesser_sites_passed": 1}, {"top_eV": 1.75, "neighbours_at_the_top_Å": "O 1.89, O 1.95, O 1.97, O 2.65", "next_site_eV": 1.19, "neighbours_there_Å": "O 2.07, O 2.07, O 2.13, O 2.14, O 2.18, O 2.22", "guest_moves_Å": 1.9, "film's_largest_move_Å": 1.1}, {"top_eV": 1.69, "neighbours_at_the_top_Å": "O 1.89, O 1.96, O 2.00, O 2.16, Zn 2.50", "next_site_eV": 1.02, "neighbours_there_Å": "O 1.96, O 1.97, O 1.99, O 2.05", "guest_moves_Å": 1.9, "film's_largest_move_Å": 1.5}, {"top_eV": 1.45, "top_is": "the highest point of a pull or a band, as no saddle converged", "neighbours_at_the_top_Å": "O 1.94, O 1.95, O 1.99, O 2.34, O 2.63", "next_site_eV": 0.72, "neighbours_there_Å": "O 1.95, O 2.00, O 2.01, O 2.01", "guest_moves_Å": 0.1, "film's_largest_move_Å": 0.9, "lesser_sites_passed": 1}, {"top_eV": 1.95, "neighbours_at_the_top_Å": "O 1.97, O 2.07, O 2.17, O 2.40", "next_site_eV": 1.73, "neighbours_there_Å": "O 2.00, O 2.13, O 2.15, O 2.18, O 2.36", "guest_moves_Å": 2.1, "film's_largest_move_Å": 0.7}], "film's_bonds_changed_at_the_end": {"broken": {"Ga–O": 3, "In–O": 6, "Zn–O": 1}, "made": {"Ga–O": 3, "In–O": 3, "Zn–O": 1}}, "lasting_change_in_the_film_eV": -0.46}}, "cell 2": {"search": "6 paths that a learned potential proposed, 327 pulls and 17 bands met 158 sites and 39 converged saddles, in 14,044 force calls, of which the last 4,015 gained little or nothing. It had gone on from a lower site that was found after it first ended.", "r²SCAN": {"lowest_site": {"film's_bonds_changed": {"broken": {"Ga–O": 2, "In–O": 7, "Zn–O": 7}, "made": {"Ga–O": 2, "In–O": 10, "Zn–O": 6}}, "neighbours_Å": "O 2.06, O 2.06, O 2.08, O 2.10, O 2.26", "guest's_Bader_charge_e": 1.76, "cell's_moment_μB": 0, "film's_strain_energy_eV": 2.05, "atoms_within_3.6_Å_of_the_guest_xyz": "O 0.34 -1.93 0.65; O -0.84 1.67 -0.88; O 2.00 0.54 0.21; O -1.10 0.94 1.52; O -0.53 -0.97 -1.97; Zn -1.89 0.52 -2.10; O -2.68 -1.24 -0.35; In -1.11 -2.69 -0.88; O 1.68 0.58 -2.57; Ga 2.49 -0.11 1.88; Ga -1.79 2.58 0.55; Ga 0.13 1.63 2.74; O 1.09 0.06 3.01; In 0.54 2.39 -2.33; Ga 0.74 -0.82 -3.28; In 3.24 -0.35 -1.47"}, "highest_top": {"distance_from_the_lowest_site_Å": 6.6, "film's_bonds_changed_since_then": {"broken": {"In–O": 3, "Zn–O": 4}, "made": {"In–O": 5, "Zn–O": 2}}, "neighbours_Å": "O 1.98, O 2.04, O 2.05, O 2.07, O 2.19", "guest's_Bader_charge_e": 1.75, "cell's_moment_μB": 0, "film's_strain_energy_eV": 4.37, "atoms_within_3.6_Å_of_the_guest_xyz": "O -0.35 -1.26 1.48; O 0.79 -0.92 -1.63; O -0.36 1.81 -0.88; O -1.83 -0.70 -0.66; O -0.07 1.38 1.69; Zn -2.10 1.91 0.01; O 2.52 1.30 -0.39; Ga -2.11 -1.80 0.74; In 1.09 2.69 0.44; Zn 0.59 -2.79 0.75; In -1.08 -1.71 -2.40; In 1.92 0.93 -2.34; O 2.36 -1.83 1.17; In 0.57 -0.45 3.17"}, "hops": [{"top_eV": 1.63, "neighbours_at_the_top_Å": "O 1.86, O 1.87, O 2.03, O 2.05, O 2.42", "next_site_eV": 1.0, "neighbours_there_Å": "O 1.89, O 1.90, O 1.97, O 1.98", "guest_moves_Å": 2.9, "film's_largest_move_Å": 1.2, "lesser_sites_passed": 2}, {"top_eV": 1.95, "neighbours_at_the_top_Å": "O 1.89, O 1.89, O 1.99, O 2.23", "next_site_eV": 1.21, "neighbours_there_Å": "O 1.94, O 1.95, O 1.98, O 2.00", "guest_moves_Å": 2.3, "film's_largest_move_Å": 1.4, "lesser_sites_passed": 1}, {"neighbours_at_the_top_Å": "O 1.98, O 2.04, O 2.05, O 2.07, O 2.19", "next_site_eV": 1.12, "neighbours_there_Å": "O 2.00, O 2.00, O 2.02, O 2.06, O 2.20", "guest_moves_Å": 3.1, "film's_largest_move_Å": 2.7, "lesser_sites_passed": 1}, {"top_eV": 2.09, "neighbours_at_the_top_Å": "O 1.91, O 1.93, O 1.98, O 2.13, O 2.59, Zn 2.62", "next_site_eV": 2.02, "neighbours_there_Å": "O 1.93, O 1.95, O 1.96, O 2.00", "guest_moves_Å": 2.9, "film's_largest_move_Å": 1.3, "lesser_sites_passed": 1}], "film's_bonds_changed_at_the_end": {"broken": {"In–O": 5, "Zn–O": 4}, "made": {"Ga–O": 1, "In–O": 6, "Zn–O": 4}}, "lasting_change_in_the_film_eV": 0.28}}, "cell 3": {"search": "11 paths that a learned potential proposed, 579 pulls and 19 bands met 225 sites and 65 converged saddles, in 21,275 force calls, of which the last 4,058 gained little or nothing. It had gone on from a lower site that was found after it first ended.", "r²SCAN": {"lowest_site": {"film's_bonds_changed": {"broken": {"Ga–O": 5, "Zn–O": 3}, "made": {"Ga–O": 2, "Zn–O": 2}}, "neighbours_Å": "O 1.96, O 1.99, O 2.02, O 2.05", "guest's_Bader_charge_e": 1.75, "cell's_moment_μB": 0, "film's_strain_energy_eV": 2.94}, "highest_top": {"distance_from_the_lowest_site_Å": 9.3, "film's_bonds_changed_since_then": {"broken": {"Ga–O": 3, "Zn–O": 3}, "made": {"Ga–O": 7, "Zn–O": 3}}, "neighbours_Å": "O 1.90, O 1.94, O 2.11, O 2.32, O 2.41, O 2.64, In 2.70", "guest's_Bader_charge_e": 1.75, "cell's_moment_μB": 0, "film's_strain_energy_eV": 3.61, "atoms_within_3.6_Å_of_the_guest_xyz": "O -1.86 0.37 0.05; O 1.85 -0.49 -0.31; O -0.43 -1.98 -0.57; O 0.70 2.20 0.28; O -0.98 0.22 -2.19; O 0.25 0.42 2.59; Ga -1.92 -1.24 -1.37; In 2.04 0.86 1.55; Ga -1.73 1.78 -1.28; Zn 1.18 -2.00 -1.78; Zn 2.55 -2.10 0.83; Zn -3.17 0.43 1.37; O 1.10 -2.87 1.82"}, "hops": [{"top_eV": 1.95, "neighbours_at_the_top_Å": "O 1.91, O 2.00, O 2.04, O 2.22, O 2.30", "next_site_eV": 1.57, "neighbours_there_Å": "O 1.91, O 1.97, O 2.01, O 2.08", "guest_moves_Å": 2.4, "film's_largest_move_Å": 2.3, "lesser_sites_passed": 1}, {"top_eV": 2.14, "neighbours_at_the_top_Å": "O 1.90, O 1.90, O 1.91, O 2.02", "next_site_eV": 1.78, "neighbours_there_Å": "O 1.91, O 1.96, O 1.97, O 1.98", "guest_moves_Å": 1.6, "film's_largest_move_Å": 2.4, "lesser_sites_passed": 3}, {"top_eV": 2.23, "neighbours_at_the_top_Å": "O 1.88, O 1.92, O 2.00", "next_site_eV": 0.97, "neighbours_there_Å": "O 1.99, O 2.00, O 2.05, O 2.09, O 2.15", "guest_moves_Å": 3.2, "film's_largest_move_Å": 1.1, "lesser_sites_passed": 4}, {"top_eV": 1.78, "neighbours_at_the_top_Å": "O 1.90, O 1.95, O 2.05, O 2.36, O 2.38, O 2.65", "next_site_eV": 0.78, "neighbours_there_Å": "O 1.89, O 1.90, O 1.98, O 1.99", "guest_moves_Å": 2.7, "film's_largest_move_Å": 2.7, "lesser_sites_passed": 4}, {"top_eV": 2.14, "neighbours_at_the_top_Å": "O 1.93, O 1.95, O 2.01, O 2.01", "next_site_eV": 1.28, "neighbours_there_Å": "O 2.03, O 2.06, O 2.07, O 2.08, O 2.16, O 2.60", "guest_moves_Å": 2.5, "film's_largest_move_Å": 1.9}, {"top_eV": 2.25, "neighbours_at_the_top_Å": "O 1.90, O 1.94, O 2.11, O 2.32, O 2.41, O 2.64, In 2.70", "next_site_eV": 1.31, "neighbours_there_Å": "O 1.92, O 2.03, O 2.10, O 2.13, O 2.15", "guest_moves_Å": 3.5, "film's_largest_move_Å": 1.0, "lesser_sites_passed": 3}], "film's_bonds_changed_at_the_end": {"broken": {"Ga–O": 3, "Zn–O": 3}, "made": {"Ga–O": 4, "Zn–O": 3}}, "lasting_change_in_the_film_eV": -1.06}}}, "run_times": ["further relaxations at one charge, in r²SCAN at the searches' cutoff, in our DFT code, 3 runs (106 atoms): 870 to 1,406 s each on 8 vCPUs (AMD EPYC).", "a stretch of the search for hops, in r²SCAN at the searches' cutoff, in our DFT code, 14 runs (106 atoms): 4 to 7,801 s each on 8 vCPUs (AMD EPYC, Intel Xeon).", "searches for saddles and their ends with a learned potential, and not DFT, 10 runs (106 atoms): 292 to 612 s each on one shared H100.", "saddles from proposed paths, in r²SCAN at the searches' cutoff, in our DFT code, 3 runs (106 atoms): 2,183 to 2,786 s each on 8 vCPUs (AMD EPYC).", "bands that could complete a lower chain, in r²SCAN at the searches' cutoff, in our DFT code, 4 runs (106 atoms): 19 to 37 s each on one H100.", "relaxations of the film with the guest taken out, in r²SCAN at the searches' cutoff, in our DFT code, 6 runs (105 atoms): 179 to 465 s each on 4 vCPUs (AMD EPYC, AMD EPYC 9755).", "single points in r²SCAN, with the search for lower states, in our DFT code, 15 runs (105 to 106 atoms): 121 to 540 s each on 8 vCPUs (AMD EPYC, AMD EPYC 9755, Intel Xeon).", "a stretch of the search for hops, in r²SCAN at the searches' cutoff, in our DFT code, 6 runs (106 atoms): 350 to 1,083 s each on one H100.", "saddles from proposed paths, in r²SCAN at the searches' cutoff, in our DFT code, 2 runs (106 atoms): 94 to 116 s each on one H100.", "single points in r²SCAN, then r²SCAN+rVV10, then PBEsol, with the search for lower states, in our DFT code, 8 runs (106 atoms): 66 to 303 s each on 8 vCPUs (AMD EPYC, AMD EPYC 9755, Intel Xeon).", "single points in HSE06, then DD-PBE0, with the search for lower states, in our DFT code, 3 runs (106 atoms): 14 to 28 s each on one H200.", "single points in HSE06, then DD-PBE0, with the search for lower states, in our DFT code, 5 runs (106 atoms): 16 to 33 s each on one H100."]}